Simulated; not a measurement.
{"formula": "LaTcNiSi2", "space_group": "I-4m2", "property": "relaxed structure and formation energy", "method": {"name": "r²SCAN", "program": "dft", "known_error": "On alloys and other crystals with few anions or none in our tests, it missed measured formation enthalpies by 0.05 eV per atom and volumes by 1.5% on average. Its competing phases and elements may have used any of our builds. Put on one zero, their energies agreed within 0.13 meV per atom in nine of ten, but about one magnetic run in fifty ended in another state."}, "notes": ["A learned potential took the relaxation's first steps, and DFT finished it. No distortion of lower symmetry was looked for, except any that an order of spins or orbitals brings, so the crystal may be unstable against one.", "The hull is built from a list of measured and predicted phases of these elements, in the same method. Most of those were relaxed by a learned potential and then loosely by DFT, which in a few left the potential's cell as it was.", "In our tests the cohesive energies of 22 transition metals missed by 0.4 eV per atom on average, and a compound carries its elements' errors in proportion.", "The density takes Tc's mass number as 98.", "The states at the Fermi level are averaged over about 0.1 eV.", "Our list of phases has no other structure of this formula, so none was compared.", "Technetium has no stable isotope, so this crystal is radioactive."], "values": {"formation_energy_eV_per_atom": -0.731, "energy_above_hull_meV_per_atom": 0, "cohesive_energy_eV_per_atom": 5.57, "band_gap_eV": 0.0, "states_at_fermi_level_per_eV_per_atom": 0.69, "unenhanced_sommerfeld_coefficient_mJ_per_K2_per_mol_of_atoms": 1.63, "density_g_per_cm3": 6.73, "volume_Å3_per_atom": 17.36, "magnetic_order": "none", "dimensions_of_bonding": 3, "is_polar": false, "nearest_neighbours_Å": {"Ni–Si": 2.37, "Tc–Si": 2.37, "La–Si": 3.22}, "neighbours": {"La": "8 Si at 3.22 Å, 4 Tc at 3.29 Å and 4 Ni at 3.29 Å [2 more Si at 3.75 Å]", "Tc": "4 Si at 2.37 Å, 4 Ni at 2.91 Å and 4 La at 3.29 Å", "Ni": "4 Si at 2.37 Å, 4 Tc at 2.91 Å and 4 La at 3.29 Å", "Si": "2 Tc at 2.37 Å, 2 Ni at 2.37 Å, 1 Si at 2.77 Å and 4 La at 3.22 Å [1 more La at 3.75 Å]"}, "lowest_mixture_of_other_formulas": [{"formula": "LaNiSi2", "space_group": "Cmcm", "share_of_atoms": 0.4, "formation_energy_eV_per_atom": -0.832, "structure_is_from": "the Materials Project"}, {"formula": "LaTc4Si2", "space_group": "Cmmm", "share_of_atoms": 0.35, "formation_energy_eV_per_atom": -0.543, "structure_is_from": "OQMD"}, {"formula": "LaNi2Si2", "space_group": "I4/mmm", "share_of_atoms": 0.25, "formation_energy_eV_per_atom": -0.778, "structure_is_from": "the Materials Project"}], "energy_above_that_mixture_meV_per_atom": -14}, "structure": {"cell": {"a": 4.111, "c": 10.273}, "sites": [["La", "2a", 0, 0, 0], ["Tc", "2c", 0, 0.5, 0.25], ["Ni", "2d", 0, 0.5, 0.75], ["Si", "4e", 0, 0, 0.3653]], "relaxed_in": "r²SCAN", "before_relaxation": {"source": "a calculated one from the Open Quantum Materials Database", "space_group": "I-4m2", "cell": {"a": 4.125, "c": 10.178}, "sites": [["La", "2a", 0, 0, 0], ["Tc", "2c", 0, 0.5, 0.25], ["Ni", "2d", 0, 0.5, 0.75], ["Si", "4e", 0, 0, 0.369]]}}, "notes_on_the_results": {"notes": ["The formation energy is relative to double hcp La, hcp Tc, ferromagnetic fcc Ni and diamond Si.", "No lower state came from starting with parallel or opposed spins."]}, "run_times": {"relaxation_and_ground_state": ["The learned potential PET-OMat, first guess at the structure, which DFT may not use (5 atoms): 13 s on 4 vCPUs (AMD EPYC).", "r²SCAN single point, 10 runs: from 7 s (5 atoms, 392 k-points, light settings) to 29 s (10 atoms, 200 k-points, spin-polarised, light settings) on 4 vCPUs (Intel Xeon), summing to 2.6 min.", "r²SCAN single point (10 atoms, 288 k-points, spin-polarised, light settings): 17 s on 16 vCPUs (Intel Xeon).", "r²SCAN relaxation (5 atoms, 512 k-points, 6 steps): 24 s on 4 vCPUs (Intel Xeon).", "r²SCAN single point with band energies (5 atoms, 512 k-points, bands at 210 k-points): 21 s on 4 vCPUs (Intel Xeon).", "Together these used 19 vCPU-minutes."]}}